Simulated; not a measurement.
{"formula": "CuInTeS", "space_group": "I2_12_12_1", "property": "refractive index and optical absorption", "method": {"name": "r²SCAN+rVV10 by independent particles, moved to HSE06's gap, without excitons, local fields, phonons or spin–orbit coupling", "program": "dft", "known_error": "In our tests on 54 crystals with direct gaps over 1.2 eV, it missed the refractive index measured below the gap by 3% on average, while Abbe numbers were about a quarter too high, and absorption near the edge was often only half the measured."}, "notes": ["The onsets share the error of HSE06's gap. In our tests on 80 compounds of Cu or Ag, HSE06 missed the measured gap by 0.35 eV on average, and was usually too narrow.", "The remaining notes are on the crystal's structure and ground state.", "The ground state's two gaps alone don't show whether spin–orbit coupling has inverted the bands.", "r²SCAN+rVV10 puts Cu's and Ag's filled d levels too high, so such a compound's gap is typically 0.6 to 1.1 eV too narrow, and can close."], "caution": "Some of these results are doubtful; see the notes after them.", "structure": {"cell": {"a": 5.834, "b": 5.889, "c": 11.711}, "sites": [["Cu", "4c", 0, 0.25, 0.1512], ["In", "4c", 0, 0.25, 0.6344], ["Te", "4b", 0.25, 0.4557, 0], ["S", "4a", 0.2295, 0, 0.25]], "relaxed_in": "r²SCAN+rVV10", "starting_structure": "a calculated one, made by putting other elements into a structure from the Materials Project or the Crystallography Open Database and relaxing it with the learned potential PET-OMat"}, "values": {"refractive_index_at_long_wavelengths": 3.1, "electronic_permittivity": 9.63, "refractive_index_at_589_nm": 3.49, "refractive_index_at_589_nm_by_polarisation": {"along a": 3.57, "along b": 3.57, "along c": 3.33}, "birefringence_at_long_wavelengths": 0.099, "birefringence_at_589_nm": 0.245, "abbe_number": null, "onset_of_direct_absorption_at_1_per_μm_eV": 0.86, "onset_above_band_gap_eV": 0.05, "onset_of_direct_absorption_at_10_per_μm_eV": 2.07, "direct_absorption_at_589_nm_per_μm": 11, "efficiency_of_an_ideal_solar_cell_0.5_μm_thick_by_direct_absorption_percent": 25.2}, "ground_state": {"method": "r²SCAN+rVV10", "program": "dft", "energy_above_hull_meV_per_atom": 47, "magnetic_order": "none"}, "notes_on_the_results": {"notes": ["Every transition is moved up by 0.60 eV, which makes the least direct gap 0.81 eV, as in HSE06. That is also its band gap.", "The transition across r²SCAN+rVV10's least direct gap, at Γ, is allowed: its Kane energy 2|p|²/m is 1.58 eV, as a mean over polarisations (4.8 along a, 0.00 along b and 0.00 along c). Another strong transition lies only 0.05 eV higher, and isn't counted.", "The polarisations' onsets lie close together: their spread, from where one reaches 1 per μm to where all do, is 0.06 eV.", "Up to 8 eV, the mean ε₂, smoothed, has peaks of 6.7 at 2.6 eV, 8.3 at 4.5 eV, 9.9 at 5.2 eV and 10 at 6.1 eV.", "Light of 589 nm lies above the direct gap, so the index there is the real part of a complex one, which we haven't tested and which can change fast with the wavelength. The mean index doesn't rise from 656 nm to 486, where it is 3.31 and 3.28, so it has no Abbe number.", "Sunlight (AM1.5G) offers 54.0 mA/cm² above the band gap of 0.81 eV, of which a film 500 nm thick on a mirror, with no reflection at its front, absorbs 52.3. With only the radiative loss of a perfect absorber with that gap, a film's efficiency would be 25.2%. That is as uncertain as the absorption near the edge.", "The shift exceeds the gap that it corrects, so the strength of the absorption near the edge is uncertain.", "Spin–orbit coupling, which is left out, narrows the least direct gap by 0.13 eV, and may move the onsets by as much."]}, "run_times": {"this_property": ["HSE06 single point with band energies, 2 runs (8 atoms, 75 k-points): 24 s (bands at 4 k-points) and 27 s (bands at 2 k-points) on 16 vCPUs (AMD EPYC).", "HSE06 single point (8 atoms, 75 k-points): 46 s on 16 vCPUs (AMD EPYC).", "r²SCAN+rVV10 single point with independent-particle optics, 2 runs (8 atoms, 144 k-points): 43 s (1 k-point for the optics, 11 empty bands) and 13 min (38 empty bands) on 4 vCPUs (AMD EPYC).", "Together these used 79 vCPU-minutes."]}}